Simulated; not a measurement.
{"formula": "CsIO3", "space_group": "R3m", "property": "the gap's shift by zero-point motion and by warming, and its slope", "method": {"name": "the gap with temperature, starting from the crystal as relaxed in r²SCAN", "program": "VASP 6.6.1; our DFT code; the learned potential PET-OMAD; the learned potential PET-MAD", "settings": {"functional": "r2SCAN"}, "run_in": "r²SCAN", "in_general": "Second-order perturbation theory (Allen, Heine and Cardona, non-adiabatic) shifts the ground state's band edges by PBEsol's or r²SCAN's harmonic phonons, corrected for long polar waves. Thermal expansion comes from a learned potential, which relaxes the crystal itself, and its effect from the ground state's method. Anharmonicity, spin–orbit coupling and excitons are omitted. PBE's zero-point shifts mostly lie within 25% of measured ones (Miglio and others, 2020), and slopes are usually too gentle. A run that names no functional takes r²SCAN where the tool allows that for the crystal, and otherwise PBEsol. In our tests on 15 crystals, r²SCAN's zero-point shifts were 40% over measured ones at the median. PBEsol's shifts are ABINIT's or Quantum ESPRESSO 7.5's, with our own pseudopotentials. r²SCAN's are VASP's, from displaced supercells. Our scripts join the sums and work out α, the expansion, supercells' force constants and, outside ABINIT, the longest waves."}, "structure": {"cell": {"a": 6.632, "c": 8.122}, "sites": [["Cs", "3a", 0, 0, 0], ["I", "3a", 0, 0, 0.4823], ["O", "9b", 0.1399, 0.8601, 0.3787]], "relaxed_in": "r²SCAN", "starting_structure": "a calculated one from the Open Quantum Materials Database"}, "values": {"zero-point_shift_of_the_gap_with_r²SCAN's_phonons_in_meV": null, "shift_of_the_gap_at_300_K_from_the_static_crystal's_with_r²SCAN's_phonons_in_meV": null, "change_of_the_gap_with_temperature_near_300_K_with_r²SCAN's_phonons_in_meV/K": null, "change_of_the_gap_with_temperature_near_300_K_at_a_fixed_lattice_with_r²SCAN's_phonons_in_meV/K": null, "zero-point_shift_of_the_gap_at_a_fixed_lattice_with_r²SCAN's_phonons_in_meV": null, "shift_of_the_gap_at_300_K_at_a_fixed_lattice_with_r²SCAN's_phonons_in_meV": null, "band_gap_at_300_K_with_r²SCAN's_phonons_in_eV": null, "Fröhlich_coupling_α_of_the_more_strongly_coupled_carrier_with_r²SCAN's_phonons": null}, "notes_on_the_results": {"notes": ["The gap with temperature, by the non-adiabatic theory of Allen, Heine and Cardona in VASP, with r²SCAN's electrons and harmonic phonons in the ground state's own cell: no result. In r²SCAN it has an imaginary phonon, of 10i meV, away from Γ, so there are no harmonic vibrations to average over. That phonon's wave vector is (0, 1, 0.5), in the reciprocal axes of the printed cell."]}, "run_times": {"this_calculation": ["Our DFT code, r²SCAN single point, 8 runs (5 atoms): from 5 s (108 k-points) to 10 s (500 k-points) on 4 vCPUs (AMD EPYC), summing to 70 s.", "Our DFT code, r²SCAN DFPT permittivity and Born charges with their ground state (5 atoms, 108 k-points, further k-points of its own for the field's response): 15 s on 4 vCPUs (AMD EPYC).", "The learned potential PET-OMAD, relaxation, and quasi-harmonic phonons in supercells (5-atom unit cell): 25 s on 4 vCPUs (Intel Xeon).", "Our DFT code, r²SCAN single point with band energies, 7 runs (5 atoms, 108 k-points, bands at 43 k-points): 6 to 8 s each on 4 vCPUs (AMD EPYC), summing to 47 s.", "The learned potential PET-MAD, relaxation, and quasi-harmonic phonons in supercells (5-atom unit cell): 48 s on 4 vCPUs (Intel Xeon)."]}}